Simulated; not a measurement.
{"formula": "La3P2Se", "space_group": "Immm", "property": "optical response and colour of a metal", "method": {"name": "r²SCAN+rVV10", "program": "dft", "known_error": "In our tests on 21 metals, its reflectance near 633 nm missed the measured one by 4 percentage points in the median, but by 19 to 28 in copper, TiN and AuAl₂, and in an earlier test by 38 in VN."}, "notes": ["The spectrum is that of independent particles, without local fields or spin–orbit coupling. The free electrons' damping isn't calculated, but taken as 0.1 eV. The transitions between bands are smeared by 0.1 eV, and their lifetimes, which would smooth peaks and dips, are left out.", "A reflectance is a flat surface's at normal incidence, and the colour is that of its mirror reflection in daylight. They and ε are means over polarisations. The film is free-standing and has that mean ε, and the sunlight is AM1.5G. The sphere is far smaller than the wavelength, and a value for a range is a mean over photon energy.", "r²SCAN+rVV10 misplaces the f levels of La, so the transitions from or to them are unreliable.", "The lowest plasmon is taken as the first energy at which ε₁ rises through zero with an ε₂ under 2, or under 5 if that zero is sharp. The strongest peak of energy loss can lie far higher."], "structure": {"cell": {"a": 4.272, "b": 6.054, "c": 12.872}, "sites": [["La", "2a", 0, 0, 0], ["La", "4i", 0, 0, 0.3254], ["P", "4j", 0.5, 0, 0.1651], ["Se", "2d", 0.5, 0, 0.5]], "relaxed_in": "r²SCAN+rVV10", "starting_structure": "a calculated one from the Open Quantum Materials Database"}, "values": {"unscreened_plasma_energy_of_free_electrons_eV": 3.76, "polarisation_of_plasmon_and_onset": "none, as they are those of the mean ε", "lowest_plasmon_eV": 1.25, "interband_onset_eV": null, "width_of_clear_window_above_plasmon_eV": 0.53, "reflectance_percent": {"450 nm": 28, "550 nm": 28, "633 nm": 26, "650 nm": 25}, "permittivity_at_633_nm": {"ε1": 8.9, "ε2": 3.1}, "interband_ε2": {"0.5 eV": 0.68, "0.75 eV": 0.31, "1 eV": 0.18, "1.25 eV": 0.15, "1.5 eV": 0.1, "2 eV": 3.4, "3 eV": 5.6, "5 eV": 7.4}, "colour_CIELAB": {"L*": 60, "a*": -1, "b*": 0, "C*": 1}, "sunlight_absorbed_by_an_opaque_piece_percent": 64, "daylight_through_a_10_nm_film_percent": 56, "width_of_hyperbolic_range_eV": 0.0, "absorption_of_a_small_sphere_in_water_um2_per_um3": {"400 to 700 nm": 8.7, "700 to 1350 nm": 15}, "mean_interband_ε2_from_800_to_2500_nm": 0.24}, "ground_state": {"method": "r²SCAN+rVV10", "program": "dft", "energy_above_hull_meV_per_atom": 0, "magnetic_order": "none"}, "notes_on_the_results": {"notes": ["The free electrons' plasma energy is 3.76 eV (3.7 along a, 3.8 along b and 3.7 along c). With the transitions between bands, the lowest plasmon lies at 1.25 eV, where the mean ε₁ rises through zero and ε₂, with the free electrons' part, is 0.87.", "Up to 8 eV, the mean ε₂ of the transitions between bands has local peaks of 9.5 at 4.4 eV and 9.2 at 6.5 eV. It is already over 1 at 0.3 eV, the lowest energy that is looked at, so no onset is given. But it falls under 1 higher up. Counting only energies below 5 eV, it stays there longest from 0.43 eV, and that stretch ends at 1.78 eV. It stays under 1 from the plasmon up to 1.78 eV, which is a clear window of 0.53 eV.", "Between 0.5 and 5 eV, a small sphere of it in water absorbs with its most prominent peak at 1.08 eV, where its cross-section for each volume is 90 μm² per μm³ and ε is −3.6 + 1.2i for the polarisation that absorbs most. The sphere's plasmon needs ε₁ near −3.5 and a small ε₂.", "From 6.54 eV to 6.89 eV, ε₁ is negative for one polarisation and positive for another. But to count as hyperbolic it has to be larger in size than ε₂ in both, and no such range is 0.05 eV wide. Within that stretch it comes nearest at 6.60 eV, where ε is −0.49 + 9.6i along a, 0.44 + 8.5i along b and 0.23 + 8.9i along c."]}, "run_times": {"this_property": ["r²SCAN+rVV10 single point with independent-particle optics (6 atoms, 360 k-points, 180-point k-mesh for the optics, 114 bands, k·p interpolation between the k-points): 70 s on 4 vCPUs (AMD EPYC)."]}}